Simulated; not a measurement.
{"formula": "Cs2Pu(PO4)2", "space_group": "P-3m1", "property": "magnetic ground state among collinear orders", "method": {"name": "r²SCAN+U (U = 1 eV on Pu)", "program": "dft", "known_error": "Our tests don't give its error for the magnetic order of a compound of Np or Pu, and it can choose the wrong order, or give one to a crystal that really has none."}, "notes": ["The moments are spins alone, and a site's is that within a sphere whose radius is about 0.4 of its atom's shortest bond.", "The values with spin–orbit coupling rest on a further run, with no atom moved and the spins started along c. All the others leave it out. A small change in an actinide's spin doesn't show that the coupling matters little.", "The moments on plutonium are the spins alone, without the orbital moment, which opposes the spin and is usually as large or larger. The real moments on plutonium, and their order, may be quite different, or they may vanish.", "The nearest spins form triangles, whose three spins can't all be opposed. So a non-collinear order, which this search leaves out, may be lower."], "caution": "Some of these results are doubtful; see the notes after them.", "structure": {"cell": {"a": 5.713, "c": 9.353}, "sites": [["Cs", "2d", "1/3", "2/3", 0.3322], ["Pu", "1a", 0, 0, 0], ["P", "2d", "1/3", "2/3", 0.8088], ["O", "2d", "1/3", "2/3", 0.6475], ["O", "6i", 0.1863, 0.8137, 0.8661]], "relaxed_in": "r²SCAN+U (U = 1 eV on Pu)", "starting_structure": "a guess, made by putting other elements into another crystal's structure, and relaxing or resizing it with learned potentials"}, "values": {"magnetic_order": "antiferromagnetic", "kind_of_order_is_decided_in_this_method": true, "net_moment_μB_per_formula_unit": 0.0, "site_moments_μB": {"Pu": [3.58, -3.58]}, "with_spin_orbit": {"sizes_of_spin_moments_μB": {"Pu": 3.41}}, "without_it_on_the_same_k_points": {"sizes_of_spin_moments_μB": {"Pu": 3.58}}, "list_of_orders": [{"order": "the ground state's order (spins opposed in 2/3 of the Pu–Pu pairs at 5.71 Å and none at 9.35 Å)", "energy_meV_per_magnetic_atom": -2.8}, {"order": "spins opposed in 2/3 of the Pu–Pu pairs at 5.71 Å and all at 9.35 Å", "energy_meV_per_magnetic_atom": -2.2}, {"order": "spins opposed in none of the Pu–Pu pairs at 5.71 Å and all at 9.35 Å", "energy_meV_per_magnetic_atom": -0.5}, {"order": "parallel spins", "energy_meV_per_magnetic_atom": 0}]}, "ground_state": {"method": "r²SCAN+U", "program": "dft", "energy_above_hull_meV_per_atom": 0}, "notes_on_the_results": {"notes": ["By their coarse meshes of k-points, the list's energies can be several meV off.", "The crystal's relaxation began in space group P-3 with 13 atoms in the primitive cell, and ended within 0.03 Å of the higher symmetry of space group P-3m1.", "Spins are opposed in 2/3 of the Pu–Pu pairs at 5.71 Å. The spins form alternating (100) layers, 4.9 Å apart.", "This is the lowest state found from four collinear starts. The list's distances and energies, per Pu, are from rougher runs with fewer k-points, on the structure relaxed from parallel spins. With the two compared states relaxed and with the full k-points, this state lies 2.2 meV per Pu below parallel spins.", "In its magnetic order, a distortion shifts atoms by up to 0.02 Å, which is averaged out in the structure that is given.", "The electrons with a U may settle in several states, and this is the lowest that a search found in this cell."]}}